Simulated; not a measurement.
{"formula": "AlPSe4", "space_group": "P-42c", "property": "Seebeck coefficient against doping and temperature", "of": {"carriers": "holes"}, "method": {"name": "Boltzmann equation at a constant relaxation time, on r²SCAN's bands with spin–orbit coupling and without rVV10", "program": "The DFT code and BoltzTraP2 26.3.1", "known_error": "In our only tests with gaps over 1 eV in r²SCAN, on three oxides and TiCoSb, whose gaps reach 2.2 eV, it fell short of all 14 measured coefficients, typically by a third. Our checks add no k-points between the lines that a note describes, so a value can occasionally be off by several times what they show, above all where many bands cross near an edge, as in a supercell."}, "notes": ["Each mass is that of one parabolic band with as many holes and the same conductivity or Seebeck coefficient.", "The values without an axis are for grains of all orientations side by side.", "While one sign of carrier conducts, the coefficient depends on how the relaxation time changes with energy, and not on its length. The second set of values has scattering in proportion to the density of states, which in doped crystals missed measurements by more, nearly always falling short, and sometimes had the wrong sign.", "Doping only moves the Fermi level in the static crystal's bands, which is crude at 10²¹ per cm³. Phonon drag and polarons are left out, and whether the crystal can be so doped or so heated isn't calculated.", "The remaining notes are on the crystal's structure and ground state.", "The gap in r²SCAN+rVV10 is typically 20 to 30% too narrow, by our tests."], "structure": {"cell": {"a": 6.046, "c": 9.042}, "sites": [["Al", "2a", 0, 0, 0.25], ["P", "2b", 0.5, 0, 0.25], ["Se", "8n", 0.2048, 0.271, 0.6134]], "relaxed_in": "r²SCAN+rVV10", "starting_structure": "a guess, made by putting other elements into another crystal's structure, and relaxing or resizing it with learned potentials"}, "values": {"net_doping_per_cm3": [1e+18, 1e+19, 1e+20, 1e+21], "seebeck_coefficient_microvolt_per_K": {"300 K": [486, 291, 124, 61], "600 K": [610, 414, 230, 100], "900 K": [695, 497, 305, 143]}, "seebeck_coefficient_with_scattering_by_density_of_states_microvolt_per_K": {"300 K": [425, 231, 63, -44], "600 K": [524, 327, 138, -11], "900 K": [597, 399, 205, 36]}, "seebeck_coefficient_by_axis_microvolt_per_K": {"a": {"300 K": [481, 286, 117, 39], "600 K": [595, 398, 212, 85], "900 K": [680, 482, 290, 135]}, "c": {"300 K": [492, 298, 135, 79], "600 K": [630, 434, 251, 114], "900 K": [711, 513, 320, 151]}}, "conductivity_over_relaxation_time_1e18_per_ohm_m_s": {"300 K": [0.026, 0.26, 2.2, 11], "600 K": [0.017, 0.17, 1.5, 8.7], "900 K": [0.011, 0.11, 1.0, 7.1]}, "conductivity_over_relaxation_time_by_axis_1e18_per_ohm_m_s": {"a": {"300 K": [0.024, 0.24, 2.0, 7.4], "600 K": [0.014, 0.14, 1.2, 6.1], "900 K": [0.0084, 0.084, 0.78, 5.0]}, "c": {"300 K": [0.031, 0.3, 2.7, 18], "600 K": [0.022, 0.22, 2.0, 14], "900 K": [0.015, 0.15, 1.5, 11]}}, "undoped_seebeck_coefficient_microvolt_per_K": {"900 K": -401}, "undoped_seebeck_coefficient_with_scattering_by_density_of_states_microvolt_per_K": {"900 K": -599}, "undoped_seebeck_coefficient_by_axis_microvolt_per_K": {"a": {"900 K": -426}, "c": {"900 K": -371}}, "undoped_conductivity_over_relaxation_time_1e18_per_ohm_m_s": {"900 K": 5.4e-05}, "undoped_conductivity_over_relaxation_time_by_axis_1e18_per_ohm_m_s": {"a": {"900 K": 4.4e-05}, "c": {"900 K": 7.5e-05}}, "undoped_carriers_of_each_sign_per_cm3": {"900 K": 1600000000000000.0}, "fermi_level_below_the_valence_band_top_eV": {"300 K": [-0.08, -0.02, 0.07, 0.2], "600 K": [-0.24, -0.12, 0.01, 0.17], "900 K": [-0.44, -0.26, -0.08, 0.13]}, "conductivity_mass_in_electron_masses": {"300 K": [1.1, 1.1, 1.3, 2.6], "600 K": [1.7, 1.7, 1.9, 3.2], "900 K": [2.6, 2.6, 2.8, 4.0]}, "seebeck_mass_in_electron_masses": {"300 K": [0.94, 0.95, 1.0, 2.1], "600 K": [1.2, 1.2, 1.3, 1.8], "900 K": [1.6, 1.6, 1.6, 1.9]}, "highest_power_factor_over_relaxation_time_1e10_W_per_m_K2_s": {"300 K": 4.0, "600 K": 9.8, "900 K": 15}, "doping_at_that_power_factor_per_cm3": {"300 K": 9e+20, "600 K": 4e+20, "900 K": 7e+20}, "seebeck_coefficient_at_that_power_factor_microvolt_per_K": {"300 K": 63, "600 K": 140, "900 K": 162}, "with_a_coefficient_of_at_least_100_microvolt_per_K": {"highest_power_factor_over_relaxation_time_1e10_W_per_m_K2_s": {"300 K": 3.5}, "doping_at_that_power_factor_per_cm3": {"300 K": 8e+19}, "seebeck_coefficient_at_that_power_factor_microvolt_per_K": {"300 K": 138}}, "gap_of_these_bands_eV": 1.82}, "ground_state": {"method": "r²SCAN+rVV10", "program": "dft", "energy_above_hull_meV_per_atom": 0, "magnetic_order": "none"}, "notes_on_the_results": {"notes": ["The bands have a gap of 1.82 eV, against a gap of 1.82 eV without spin–orbit coupling.", "Within 0.3 eV of their top, the valence bands have maxima at M (one valley), at X (2 valleys, 0.18 eV lower) and at Γ (one valley, 0.24 eV lower). Valleys with a barrier of under 15 meV between them count as one. Where two bands cross, the interpolation can make the crossing look like a valley.", "The sums count the calculated bands' states within 1.2 eV of the band edges, with BoltzTraP2's limit on the Fermi function's argument (fd._FD_XMAX) set to 60. For the second set, our script finds the mean squared velocity at each energy in bins of 0.005 meV, on up to eight randomly shifted k-meshes.", "BoltzTraP2 interpolated the bands from 212 k-points that symmetry leaves distinct, and misses further points near the edges by about 1 meV. The crystal's lattice planes lie up to 9.0 Å apart, so each k-point near a band edge was put on a line of 12 across the zone, at right angles to those planes. As a check, the sums were repeated with lines of half as many, and with a Fourier series that is smoother from one line to the next, each time with other random shifts. That changes the given tables of Seebeck coefficients and conductivities by 3% or less, with a coefficient's size taken as at least 86 μV/K and at most 500.", "The undoped values hang on the gap, and the coefficient above all on the assumption that electrons and holes have the same relaxation time. At 900 K they hold only for a perfect crystal, since a real one's defects can outnumber so few carriers. At 300 and 600 K so few carriers cross the gap that they aren't given.", "The highest power factor is sought among the dopings of 10¹⁷ to 10²¹ per cm³ that give the coefficient the carriers' own sign, and leave the Fermi level within 0.5 eV of the gap. At 300 K its coefficient is under 100 μV/K in size, so the carriers' own conduction of heat would leave a poor thermoelectric."]}, "run_times": {"this_property": ["r²SCAN single point, 2 runs (12 atoms): 11 s (36 k-points) and 18 s (108 k-points) on 4 vCPUs (AMD EPYC).", "r²SCAN single point with band energies, 2 runs (12 atoms, 36 k-points): 24 s (bands at 12 k-points) and 41 s (bands at 42 k-points) on 4 vCPUs (AMD EPYC).", "r²SCAN+SOC single point with band energies, 3 runs (12 atoms, 36 k-points): from 16 s (bands at 20 k-points) to 42 s (bands at 64 k-points) on 16 vCPUs (AMD EPYC), summing to 75 s.", "r²SCAN+SOC single point with band energies (12 atoms, 36 k-points, bands at 151 k-points): 6.0 min on 16 vCPUs (Intel Xeon).", "BoltzTraP2, band interpolation and Boltzmann transport, 3 runs (12 atoms, 22 bands): from 14 s to 18 s (both of those: 212 irreducible k-points) on 4 vCPUs (AMD EPYC), summing to 49 s.", "BoltzTraP2, band interpolation and search for valleys (12 atoms, 22 bands, 67 irreducible k-points): 2 s on 4 vCPUs (AMD EPYC).", "Together these used 2.1 vCPU-hours."]}}